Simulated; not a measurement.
{"formula": "BaCuCrTe3", "space_group": "P2_1/m", "property": "magnetic ground state among collinear orders", "method": {"name": "r²SCAN+rVV10", "program": "dft", "known_error": "On insulators without a U in our tests, it told rightly whether a magnet has a net moment or is an antiferromagnet in 124 of 135, missed measured ordered moments by 0.4 μB on average, and gave an order to 9 of 22 that really have none. Its competing phases and elements may have used any of our builds. Put on one zero, their energies agreed within 0.13 meV per atom in nine of ten, but about one magnetic run in fifty ended in another state."}, "notes": ["The moments are spins alone, and a site's is that within a sphere whose radius is about 0.4 of its atom's shortest bond.", "A label such as Te1 counts that element's sites, in the structure's order.", "The values with spin–orbit coupling rest on a further run, with no atom moved and the spins started along c. All the others leave it out.", "The ground state's band edges weren't searched for again with spin–orbit coupling, so its gap with that may be too wide. The ground state's two gaps alone don't show whether spin–orbit coupling has inverted the bands."], "caution": "Some of these results are doubtful; see the notes after them.", "values": {"magnetic_order": "antiferromagnetic", "kind_of_order_is_decided_in_this_method": false, "net_moment_μB_per_formula_unit": 0.0, "site_moments_μB": {"Cr": [3.19, -3.19], "Te1": [0.07, -0.07], "Te2": [0.15, -0.15], "Te3": [0.03, -0.03]}, "with_spin_orbit": {"sizes_of_spin_moments_μB": {"Cr": 3.2}}, "without_it_on_the_same_k_points": {"sizes_of_spin_moments_μB": {"Cr": 3.19}}, "list_of_orders": [{"order": "the ground state's order (spins opposed in none of the Cr–Cr pairs at 4.08 Å, all at 7.37 Å and all at 7.83 Å)", "energy_meV_per_magnetic_atom": -1.0}, {"order": "spins opposed in none of the Cr–Cr pairs at 4.08 Å, none at 7.37 Å and all at 7.83 Å", "energy_meV_per_magnetic_atom": -0.8}, {"order": "parallel spins", "energy_meV_per_magnetic_atom": 0}, {"order": "spins opposed in none of the Cr–Cr pairs at 4.08 Å, all at 7.37 Å and none at 7.83 Å", "energy_meV_per_magnetic_atom": 1.0}, {"order": "spins opposed in all of the Cr–Cr pairs at 4.08 Å, all at 7.37 Å and all at 7.83 Å", "energy_meV_per_magnetic_atom": 33}]}, "structure": {"cell": {"a": 8.622, "b": 4.24, "c": 9.61, "beta": 105.93}, "sites": [["Ba", "2e", 0.1991, 0.25, 0.2606], ["Cu", "2e", 0.0665, 0.25, 0.5759], ["Cr", "2e", 0.6689, 0.25, 0.1496], ["Te", "2e", 0.1242, 0.25, 0.8657], ["Te", "2e", 0.5417, 0.25, 0.8551], ["Te", "2e", 0.7553, 0.25, 0.449]], "relaxed_in": "r²SCAN+rVV10", "starting_structure": "a calculated one from the Alexandria database"}, "ground_state": {"method": "r²SCAN+rVV10", "program": "dft", "energy_above_hull_meV_per_atom": 42}, "notes_on_the_results": {"notes": ["By their coarse meshes of k-points, the list's energies can be several meV off.", "The magnetic order is undecided, since the lowest states are too close to rank with confidence. One of them has a net moment of 3.0 μB per formula unit, and the values are for another. Spins are parallel out to 7.25 Å, and opposed in all of the Cr–Cr pairs at 7.37 Å and in all at 7.83 Å. The spins form (100) layers 2.8 to 5.5 Å apart, two up and two down.", "This is the lowest state found from ten collinear starts. The list's distances and energies, per Cr, are from rougher runs with fewer k-points, on the structure relaxed from parallel spins. With the full k-points, and relaxed only where that promised a gain, this state lies 1.0 meV per Cr below parallel spins. Relaxing this order promised next to no gain, so its structure is the one to which the parallel start relaxed. The list leaves out further states, from +16.4 up.", "Calculated moments can open a gap as narrow as this crystal's in one that is really a metal, as r²SCAN's do in TaSe₂, though a real gap may also be wider."]}}